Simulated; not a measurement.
{"series": "recombinative desorption, as the crystal changes (reaction: H* + H* → H₂(g); face: (001)-2×1; cover of the other sites: H; site: two neighbouring top atoms that aren't dimerised, of which only the first reacts; strain: strained by +1.5% in its plane)", "what_changes": "the crystal", "about": "These values are gathered from the members' own records, and the series may have further members that aren't given here. A pair of members is compared in the methods that have both. The methods disagree on it if two put it in opposite orders, each by more than any stated margin, and it's otherwise too close to tell if one is within that margin. Signs are counted likewise. A percentage is null where the mean size is within the margin. Agreement between methods doesn't show that they're right.", "quantities": [{"quantity": "the barrier from the lowest earlier minimum on the surface to the saddle, in eV", "methods_and_checks": ["Plane-wave PAW DFT on slabs in the DFT code, with no zero-point terms. A learned potential proposed the structures, r²SCAN+rVV10 converged them, and any other method is a single point on those. This sort of step missed our check against measurements. Against 6 measured barriers to the desorption of H₂ from Si, Ge and diamond, and of HCl and HBr from Ge, with zero-point terms added and the lowest of our mechanisms for each, r²SCAN+rVV10 was off by 0.33 eV on average (15% of their mean size), and too high in 4. On the same structures the error was 0.34 eV (15%) in HSE06-D3(BJ), 0.43 eV (19%) in rev-vdW-DF2, 0.49 eV (21%) in RPBE. Of 8 differences over 0.3 eV between those cases, r²SCAN+rVV10 had the right sign in 8, and was off by 0.63 eV (39%) on average. Most of the references rest on desorption peaks with an assumed prefactor, and are uncertain by about 15%. The largest misses, on diamond, are each for one mechanism. RPBE has no dispersion term, so can put a state that dispersion binds, as it does a large adsorbed molecule, far too high. The methods' agreement is therefore also counted without it. A value “on a cluster” is a hybrid's on the slab, corrected to the named method on a cluster that is cut from it, and so isn't independent of that hybrid's."], "members": [{"member": "Ge, with both atoms from the first of two neighbouring top atoms that aren't dimerised (GeH–H and GeH–H)", "note": "Its own record lists a doubt.", "r²SCAN+rVV10": 1.66, "CCSD(T) on a cluster": 1.83, "HSE06-D3(BJ)": 1.73, "rev-vdW-DF2": 1.5, "RPBE": 1.56, "ωB97M-V": 1.83}, {"member": "Si, with both atoms from the first of two neighbouring top atoms that aren't dimerised (SiH–H and SiH–H)", "note": "Its own record lists a doubt.", "r²SCAN+rVV10": 1.97, "CCSD(T) on a cluster": 2.12, "HSE06-D3(BJ)": 1.99, "rev-vdW-DF2": 1.86, "RPBE": 1.9, "ωB97M-V": 2.05}], "agreement": {"margin": 0.03, "all methods but CCSD(T) on a cluster and RPBE": {"on_each_member's_sign": {"agree": 2, "disagree": 0}, "on_each_pair's_order": {"agree": 1, "disagree": 0}}, "all methods": {"on_each_member's_sign": {"agree": 2, "disagree": 0}, "on_each_pair's_order": {"agree": 1, "disagree": 0}}, "HSE06-D3(BJ) against r²SCAN+rVV10": {"on_each_member's_sign": {"agree": 2, "disagree": 0}, "on_each_pair's_order": {"agree": 1, "disagree": 0}, "mean_difference": 0.045, "mean_absolute_difference_as_percent_of_the_mean_size": 2.5, "mean_absolute_difference_in_changes_between_members_as_percent_of_their_mean_size": 16.1}, "rev-vdW-DF2 against r²SCAN+rVV10": {"on_each_member's_sign": {"agree": 2, "disagree": 0}, "on_each_pair's_order": {"agree": 1, "disagree": 0}, "mean_difference": -0.135, "mean_absolute_difference_as_percent_of_the_mean_size": 7.4, "mean_absolute_difference_in_changes_between_members_as_percent_of_their_mean_size": 16.1}, "ωB97M-V against r²SCAN+rVV10": {"on_each_member's_sign": {"agree": 2, "disagree": 0}, "on_each_pair's_order": {"agree": 1, "disagree": 0}, "mean_difference": 0.125, "mean_absolute_difference_as_percent_of_the_mean_size": 6.9, "mean_absolute_difference_in_changes_between_members_as_percent_of_their_mean_size": 29.0}, "CCSD(T) on a cluster against r²SCAN+rVV10": {"on_each_member's_sign": {"agree": 2, "disagree": 0}, "on_each_pair's_order": {"agree": 1, "disagree": 0}, "mean_difference": 0.16, "mean_absolute_difference_as_percent_of_the_mean_size": 8.8, "mean_absolute_difference_in_changes_between_members_as_percent_of_their_mean_size": 6.5}, "RPBE against r²SCAN+rVV10": {"on_each_member's_sign": {"agree": 2, "disagree": 0}, "on_each_pair's_order": {"agree": 1, "disagree": 0}, "mean_difference": -0.085, "mean_absolute_difference_as_percent_of_the_mean_size": 4.7, "mean_absolute_difference_in_changes_between_members_as_percent_of_their_mean_size": 9.7}}}, {"quantity": "the largest rise on the whole way from the reactants to the products, any desorption included, in eV", "methods_and_checks": ["Plane-wave PAW DFT on slabs in the DFT code, with no zero-point terms. A learned potential proposed the structures, r²SCAN+rVV10 converged them, and any other method is a single point on those. This sort of step missed our check against measurements. Against 6 measured barriers to the desorption of H₂ from Si, Ge and diamond, and of HCl and HBr from Ge, with zero-point terms added and the lowest of our mechanisms for each, r²SCAN+rVV10 was off by 0.33 eV on average (15% of their mean size), and too high in 4. On the same structures the error was 0.34 eV (15%) in HSE06-D3(BJ), 0.43 eV (19%) in rev-vdW-DF2, 0.49 eV (21%) in RPBE. Of 8 differences over 0.3 eV between those cases, r²SCAN+rVV10 had the right sign in 8, and was off by 0.63 eV (39%) on average. Most of the references rest on desorption peaks with an assumed prefactor, and are uncertain by about 15%. The largest misses, on diamond, are each for one mechanism. RPBE has no dispersion term, so can put a state that dispersion binds, as it does a large adsorbed molecule, far too high. The methods' agreement is therefore also counted without it. A value “on a cluster” is a hybrid's on the slab, corrected to the named method on a cluster that is cut from it, and so isn't independent of that hybrid's."], "members": [{"member": "Ge, with both atoms from the first of two neighbouring top atoms that aren't dimerised (GeH–H and GeH–H)", "note": "Its own record lists a doubt.", "r²SCAN+rVV10": 1.66, "CCSD(T) on a cluster": 1.83, "HSE06-D3(BJ)": 1.73, "rev-vdW-DF2": 1.5, "RPBE": 1.56, "ωB97M-V": 1.83}, {"member": "Si, with both atoms from the first of two neighbouring top atoms that aren't dimerised (SiH–H and SiH–H)", "note": "Its own record lists a doubt.", "r²SCAN+rVV10": 1.97, "CCSD(T) on a cluster": 2.12, "HSE06-D3(BJ)": 1.99, "rev-vdW-DF2": 1.86, "RPBE": 1.9, "ωB97M-V": 2.05}], "agreement": {"margin": 0.03, "all methods but CCSD(T) on a cluster and RPBE": {"on_each_member's_sign": {"agree": 2, "disagree": 0}, "on_each_pair's_order": {"agree": 1, "disagree": 0}}, "all methods": {"on_each_member's_sign": {"agree": 2, "disagree": 0}, "on_each_pair's_order": {"agree": 1, "disagree": 0}}, "HSE06-D3(BJ) against r²SCAN+rVV10": {"on_each_member's_sign": {"agree": 2, "disagree": 0}, "on_each_pair's_order": {"agree": 1, "disagree": 0}, "mean_difference": 0.045, "mean_absolute_difference_as_percent_of_the_mean_size": 2.5, "mean_absolute_difference_in_changes_between_members_as_percent_of_their_mean_size": 16.1}, "rev-vdW-DF2 against r²SCAN+rVV10": {"on_each_member's_sign": {"agree": 2, "disagree": 0}, "on_each_pair's_order": {"agree": 1, "disagree": 0}, "mean_difference": -0.135, "mean_absolute_difference_as_percent_of_the_mean_size": 7.4, "mean_absolute_difference_in_changes_between_members_as_percent_of_their_mean_size": 16.1}, "ωB97M-V against r²SCAN+rVV10": {"on_each_member's_sign": {"agree": 2, "disagree": 0}, "on_each_pair's_order": {"agree": 1, "disagree": 0}, "mean_difference": 0.125, "mean_absolute_difference_as_percent_of_the_mean_size": 6.9, "mean_absolute_difference_in_changes_between_members_as_percent_of_their_mean_size": 29.0}, "CCSD(T) on a cluster against r²SCAN+rVV10": {"on_each_member's_sign": {"agree": 2, "disagree": 0}, "on_each_pair's_order": {"agree": 1, "disagree": 0}, "mean_difference": 0.16, "mean_absolute_difference_as_percent_of_the_mean_size": 8.8, "mean_absolute_difference_in_changes_between_members_as_percent_of_their_mean_size": 6.5}, "RPBE against r²SCAN+rVV10": {"on_each_member's_sign": {"agree": 2, "disagree": 0}, "on_each_pair's_order": {"agree": 1, "disagree": 0}, "mean_difference": -0.085, "mean_absolute_difference_as_percent_of_the_mean_size": 4.7, "mean_absolute_difference_in_changes_between_members_as_percent_of_their_mean_size": 9.7}}}, {"quantity": "the reaction energy, in eV", "methods_and_checks": ["Plane-wave PAW DFT on slabs in the DFT code, with no zero-point terms. A learned potential proposed the structures, r²SCAN+rVV10 converged them, and any other method is a single point on those. This sort of step missed our check against measurements. Against 6 measured barriers to the desorption of H₂ from Si, Ge and diamond, and of HCl and HBr from Ge, with zero-point terms added and the lowest of our mechanisms for each, r²SCAN+rVV10 was off by 0.33 eV on average (15% of their mean size), and too high in 4. On the same structures the error was 0.34 eV (15%) in HSE06-D3(BJ), 0.43 eV (19%) in rev-vdW-DF2, 0.49 eV (21%) in RPBE. Of 8 differences over 0.3 eV between those cases, r²SCAN+rVV10 had the right sign in 8, and was off by 0.63 eV (39%) on average. Most of the references rest on desorption peaks with an assumed prefactor, and are uncertain by about 15%. The largest misses, on diamond, are each for one mechanism. RPBE has no dispersion term, so can put a state that dispersion binds, as it does a large adsorbed molecule, far too high. The methods' agreement is therefore also counted without it. A value “on a cluster” is a hybrid's on the slab, corrected to the named method on a cluster that is cut from it, and so isn't independent of that hybrid's."], "members": [{"member": "Ge, with both atoms from the first of two neighbouring top atoms that aren't dimerised (GeH–H and GeH–H)", "note": "Its own record lists a doubt.", "r²SCAN+rVV10": 0.93, "CCSD(T) on a cluster": 1.16, "HSE06-D3(BJ)": 0.96, "rev-vdW-DF2": 0.59, "RPBE": 0.46, "ωB97M-V": 1.13}, {"member": "Si, with both atoms from the first of two neighbouring top atoms that aren't dimerised (SiH–H and SiH–H)", "note": "Its own record lists a doubt.", "r²SCAN+rVV10": 1.79, "CCSD(T) on a cluster": 1.95, "HSE06-D3(BJ)": 1.79, "rev-vdW-DF2": 1.56, "RPBE": 1.39, "ωB97M-V": 1.94}], "agreement": {"margin": 0.03, "all methods but CCSD(T) on a cluster and RPBE": {"on_each_member's_sign": {"agree": 2, "disagree": 0}, "on_each_pair's_order": {"agree": 1, "disagree": 0}}, "all methods": {"on_each_member's_sign": {"agree": 2, "disagree": 0}, "on_each_pair's_order": {"agree": 1, "disagree": 0}}, "HSE06-D3(BJ) against r²SCAN+rVV10": {"on_each_member's_sign": {"agree": 2, "disagree": 0}, "on_each_pair's_order": {"agree": 1, "disagree": 0}, "mean_difference": 0.015, "mean_absolute_difference_as_percent_of_the_mean_size": 1.1, "mean_absolute_difference_in_changes_between_members_as_percent_of_their_mean_size": 3.5}, "rev-vdW-DF2 against r²SCAN+rVV10": {"on_each_member's_sign": {"agree": 2, "disagree": 0}, "on_each_pair's_order": {"agree": 1, "disagree": 0}, "mean_difference": -0.285, "mean_absolute_difference_as_percent_of_the_mean_size": 21.0, "mean_absolute_difference_in_changes_between_members_as_percent_of_their_mean_size": 12.8}, "ωB97M-V against r²SCAN+rVV10": {"on_each_member's_sign": {"agree": 2, "disagree": 0}, "on_each_pair's_order": {"agree": 1, "disagree": 0}, "mean_difference": 0.175, "mean_absolute_difference_as_percent_of_the_mean_size": 12.9, "mean_absolute_difference_in_changes_between_members_as_percent_of_their_mean_size": 5.8}, "CCSD(T) on a cluster against r²SCAN+rVV10": {"on_each_member's_sign": {"agree": 2, "disagree": 0}, "on_each_pair's_order": {"agree": 1, "disagree": 0}, "mean_difference": 0.195, "mean_absolute_difference_as_percent_of_the_mean_size": 14.3, "mean_absolute_difference_in_changes_between_members_as_percent_of_their_mean_size": 8.1}, "RPBE against r²SCAN+rVV10": {"on_each_member's_sign": {"agree": 2, "disagree": 0}, "on_each_pair's_order": {"agree": 1, "disagree": 0}, "mean_difference": -0.435, "mean_absolute_difference_as_percent_of_the_mean_size": 32.0, "mean_absolute_difference_in_changes_between_members_as_percent_of_their_mean_size": 8.1}}}]}